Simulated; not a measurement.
{"formula": "CaAu11Sn", "space_group": "C2/m", "property": "orbital make-up of the electronic states", "method": {"name": "r²SCAN, with Löwdin's projections of the states", "program": "our DFT code", "known_error": "In our tests on 61 crystals, our DFT code and VASP agreed within 0.05 eV on a centre and 1 point on a share nine times in ten, but another choice of orbitals often changes a share by 10 to 60% of itself, and typically moves a centre by 0.1 eV, or by 0.3 for an early metal's d and 0.7 for a metal's p."}, "notes": ["Our DFT code projects the states on free atoms' orbitals, made orthogonal by Löwdin's method, and our own script averages over energy, so counts and shares are approximate.", "A shell's centre is the mean energy of the middle 80% of its filled states, over all its element's atoms, and its marks are the means around their 10% and 90% points. Its count includes its share of the bonds, so a formally empty shell has one too.", "Energies are from the Fermi level, and states are counted down to −12 eV, or −17 for Sn 5s and Sn 5p. A shell may have gaps between its marks, so its centre is a mean and needn't be a level. Weight in a distant band can pull a mark far out, and the centre too.", "Densities of states are of both spins, and are converged to about 5%, except beside narrow peaks and in dips. Those at the Fermi level are averaged over about 0.1 eV, so beside a steep edge they take in its tail.", "The empty d shell of Ca is projected on for the shares, and not for the counts.", "The d shell of Ca is wide enough to take in part of the neighbours' states, so its weight at the Fermi level can be too high.", "These states are calculated without spin–orbit coupling, which would split Au 5d and Sn 5p."], "caution": "Some of these results are doubtful; see the notes after them.", "values": {"filled_shells": {"Au 5d": {"electrons_per_atom": 9.8, "centre_eV": -4.46, "lower_mark_eV": -6.4, "upper_mark_eV": -2.7}, "Sn 5s": {"electrons_per_atom": 1.6, "centre_eV": -8.21, "lower_mark_eV": -10.4, "upper_mark_eV": -1.6}, "Sn 5p": {"electrons_per_atom": 3.1, "centre_eV": -4.37, "lower_mark_eV": -7.5, "upper_mark_eV": -0.7}}, "states_at_the_fermi_level_per_eV_per_atom": 0.27, "mean_states_per_eV_per_atom_in_ranges_from_the_fermi_level": {"−1.5 to 0 eV": 0.28, "−0.3 to 0 eV": 0.27, "0 to 0.3 eV": 0.28, "0 to 1.5 eV": 0.32}, "shares_at_the_fermi_level_percent": {"Au 5d": 24, "Sn 5p": 12, "Ca 3d": 6, "Sn 5s": 3, "the rest": 56}, "states_at_the_fermi_level_per_eV_per_atom_of_its_element": {"Ca 3d": 0.21, "Au 5d": 0.075, "Sn 5s": 0.1, "Sn 5p": 0.4}}, "structure": {"cell": {"a": 5.599, "b": 12.907, "c": 7.503, "beta": 110.54}, "sites": [["Ca", "2a", 0, 0, 0], ["Au", "2c", 0, 0, 0.5], ["Au", "4e", 0.25, 0.25, 0], ["Au", "8j", 0.0984, 0.3927, 0.2124], ["Au", "8j", 0.157, 0.1763, 0.3394], ["Sn", "2d", 0, 0.5, 0.5]], "relaxed_in": "r²SCAN", "starting_structure": "a calculated one from the Alexandria database"}, "ground_state": {"method": "r²SCAN", "program": "our DFT code", "energy_above_hull_meV_per_atom": 53, "magnetic_order": "none"}, "notes_on_the_results": {"notes": ["Within 1.5 eV of the Fermi level the density of states, per eV and atom and averaged over about 0.1 eV, is highest (0.35) at +0.75 eV. Within 1.5 eV of the Fermi level it is lowest (0.26) at −0.10 eV.", "The rest of the states lies in shells that aren't named, such as most elements' outer s, or in no orbital, as between the atoms. At the Fermi level it is so large that the named shells are a poor description. Most metals' empty p shells aren't projected on, so their neighbours' counts and shares take in part of that weight."]}, "run_times": {"this_property": ["Our DFT code, r²SCAN single point with density of states, 2 runs (13 atoms, 245 k-points, 1,960-point k-mesh for the density of states): 1.9 to 2.3 min each on 16 vCPUs (Intel Xeon).", "Of these, the runs added for the analysis of the shells (methods run: r²SCAN) used 30 vCPU-minutes.", "Of these, the runs added for the analysis of the Fermi level (methods run: r²SCAN) used 37 vCPU-minutes.", "A calculation may also rest on runs that weren't added for it."]}}